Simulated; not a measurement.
{"formula": "LiScIn2I6", "space_group": "R3", "property": "orbital make-up of the electronic states", "method": {"name": "r²SCAN+rVV10, with Löwdin's projections of the states", "program": "our DFT code", "known_error": "In our tests on 61 crystals, our DFT code and VASP agreed within 0.05 eV on a centre and 1 point on a share nine times in ten, but another choice of orbitals often changes a share by 10 to 60% of itself, and typically moves a centre by 0.1 eV, or by 0.3 for an early metal's d and 0.7 for a metal's p."}, "notes": ["Our DFT code projects the states on free atoms' orbitals, made orthogonal by Löwdin's method, and our own script averages over energy, so counts and shares are approximate.", "A shell's centre is the mean energy of the middle 80% of its filled states, over all its element's atoms, and its marks are the means around their 10% and 90% points. Its count includes its share of the bonds, so a formally empty shell has one too.", "Energies are from the valence-band top, and states are counted down to −17 eV. A shell may have gaps between its marks, so its centre is a mean and needn't be a level. Weight in a distant band can pull a mark far out, and the centre too.", "The shares of the highest filled and the lowest empty state are means over any states that are degenerate with them. Those within 0.3 eV can differ, since a flatter band nearby can outweigh that state.", "The rest of the states lies in shells that aren't named, such as most elements' outer s, or in no orbital, as between the atoms. Most metals' empty p shells aren't projected on, so their neighbours' counts and shares take in part of that weight.", "The d shell of Sc is wide enough to take in part of the neighbours' states, so its weight in the filled states can be too high.", "These states are calculated without spin–orbit coupling, which would split I 5p and In 5p.", "The remaining notes are on the crystal's structure and ground state.", "The gap of a halide in r²SCAN+rVV10 is typically 25 to 35% too narrow, by our tests.", "With spin–orbit coupling a gap in r²SCAN+rVV10 is usually too narrow, so it needn't be nearer the real one than the gap without."], "values": {"filled_shells": {"Sc 3d": {"electrons_per_atom": 1.6, "centre_eV": null, "lower_mark_eV": null, "upper_mark_eV": -0.9}, "In 5s": {"electrons_per_atom": 2.0, "centre_eV": -2.59, "lower_mark_eV": -4.3, "upper_mark_eV": -0.1}, "In 5p": {"electrons_per_atom": 0.9, "centre_eV": null, "lower_mark_eV": null, "upper_mark_eV": -1.1}, "I 5p": {"electrons_per_atom": 5.4, "centre_eV": -2.01, "lower_mark_eV": -3.6, "upper_mark_eV": -0.7}}, "shares_within_0.3_eV_of_the_valence_band_top_percent": {"I 5p": 64, "In 5s": 31, "Sc 3d": 2, "In 5p": 1, "the rest": 2}, "shares_within_0.3_eV_of_the_conduction_band_bottom_percent": {"Sc 3d": 85, "I 5p": 8, "In 5p": 4, "the rest": 3}, "shares_of_the_highest_filled_state_percent": {"I 5p": 74, "In 5s": 23, "In 5p": 1, "Sc 3d": 1, "the rest": 2}, "shares_of_the_lowest_empty_state_percent": {"Sc 3d": 88, "In 5p": 6, "I 5p": 3, "the rest": 3}}, "structure": {"cell": {"a": 8.078, "c": 19.542}, "sites": [["Li", "3a", 0, 0, 0], ["Sc", "3a", 0, 0, 0.4944], ["In", "3a", 0, 0, 0.2742], ["In", "3a", 0, 0, 0.7823], ["I", "9b", 0.0041, 0.4235, 0.2421], ["I", "9b", 0.0892, 0.743, 0.0743]], "relaxed_in": "r²SCAN+rVV10", "starting_structure": "a calculated one from the Alexandria database"}, "ground_state": {"method": "r²SCAN+rVV10", "program": "our DFT code", "energy_above_hull_meV_per_atom": 47, "magnetic_order": "none"}, "notes_on_the_results": {"notes": ["Part of Sc 3d lies far down, among the s bands, which pull its lower mark down to −7.3 eV, and can pull its centre too, which comes out at −2.38 eV, so neither is given as a value.", "Part of In 5p lies far down, among the s bands, which pull its lower mark down to −12.2 eV, and can pull its centre too, which comes out at −3.60 eV, so neither is given as a value."]}, "run_times": {"this_property": ["Our DFT code, r²SCAN+rVV10 single point with density of states (10 atoms, 4×4×4 k-mesh, 9×9×9 k-mesh for the density of states): 1.7 min on 16 vCPUs (Intel Xeon)."]}}